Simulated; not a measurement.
{"film": "amorphous Nb₂O₅", "guest": "Be", "charge": "+2", "method": "Plane-wave PAW DFT in our DFT code, at Γ, in fixed periodic cells with one added atom of the guest. Many starts were proposed by a learned potential, and r²SCAN found every structure here, with a cutoff of 330 eV, coarse grids and a held total spin. Energies are single points at those structures, with a free spin and the program's search for lower electronic states, in r²SCAN, r²SCAN+rVV10 and PBEsol at 570 eV, and in HSE06 and DD-PBE0 at 510 eV. (The cutoffs are smooth, and the program's warnings quote their upper ends, 10% higher.) Another method may prefer another site, spin or path than r²SCAN's. DD-PBE0 is PBE0 with 1/ε∞ of exact exchange, here 0.21. A full shell with a wide gap was tested for a magnetic state only in r²SCAN. There is no spin–orbit coupling, and no thermal or zero-point term. A cell's highest filled and lowest empty Kohn–Sham levels are given where they lie at the guest, shifted for its images, which can put them outside the gap.", "cells": "The film is modelled by 6 periodic cells, with no surface, which were chosen from 8 for a low energy and a wide gap. First the learned potential PET-MAD-S 1.6 quenched them from the melt at a median rate of about 60 K/ps, with springs to keep hot anions from pairing. r²SCAN, in an earlier build of our DFT code, then aged each by keeping whichever of over 100 local disturbances lowered it, and r²SCAN+rVV10 relaxed it to zero stress. This record uses 2 of them.", "check_against_measurements": "This film and charge haven't been checked. In the method's main check, which it missed, singly charged ions' barriers in SiO₂ and As₂Se₃ were about a quarter too low. Six looser comparisons were from 56% too low to 31% too high, and four disputed or doubtful measurements were missed by factors of 2 to 9.", "known_errors": "Cells' barriers scatter by a median 21% of their mean. A missed chain leaves a barrier too high, and a missed site too low. Searched twice as hard from another seed, 11 barriers under 2.8 eV moved by a mean of 7% (37% at worst). Higher ones are usually too high: 11 moved by a mean of 12% (39% at worst), mostly downwards. The RPA, at r²SCAN's structures, differed from 113 full shells' barriers by a mean of 4%, and VASP's r²SCAN from 14 barriers by 1%. In cells four times as large, 9 barriers at charge +1 moved by a mean of 1.4%, and 3 other saddles weren't found again. Real films have rarer and deeper traps, and other defects, than a few small cells do.", "film_alone": {"atoms_in_a_cell": {"Nb": 30, "O": 75}, "density_g_per_cm3": 4.68, "r²SCAN_permittivity_at_Γ_as_a_median_of_three_cells": {"static": 28.26, "optical": 4.8}, "gap_at_Γ_eV": {"r²SCAN": 3.12, "r²SCAN+rVV10": 3.12, "PBEsol": 2.72, "HSE06": 4.12, "DD-PBE0": 4.53}}, "definitions": "A cell's barrier is the highest top on the lowest chain of hops found that takes the guest from its lowest site to a site at least 10 Å away, and counts from the lowest site. The search, in r²SCAN, pulled the guest from the low sites in many directions, ran elastic bands between some of them, converged the saddles that mattered, and relaxed to both sides of each. The other methods were run only at the first site and r²SCAN's one or two highest tops, so they can miss their own highest. It's that atom's own barrier, with no field and no other defect. The charge is the whole cell's, and the barrier has no correction for its images. The film's strain energy is that of its atoms as they stand, with the guest taken away, over the untouched film. Its lasting change compares the last site with the first, each emptied and relaxed. Two of the film's atoms count as bonded up to 0.33 Å over their covalent radii's sum, unless both are Si, Ge, B or P and they share two or more N, O or C neighbours. A bond is listed as broken or made only if their distance also changes by over 0.5 Å, and a metal's contacts with metals, Si or Ge aren't listed.", "this_charge's_mean_energy_over_the_stablest_at_mid-gap_eV": {"r²SCAN": 0.0, "HSE06": 0.0}, "mean_barrier_eV": {"r²SCAN": 1.81, "r²SCAN+rVV10": 1.81, "PBEsol": 1.76, "HSE06": 1.84, "DD-PBE0": 1.83}, "methods_spread_percent_of_r²SCAN's": 4, "methods_agree_on_the_cells'_order": true, "rates": {"about": "log₁₀ of the rate a second of such a move, from each method's mean barrier, with an assumed prefactor of 10¹³ a second, no field, and the film and the charge unchanged. An error of 0.2 eV is 1.5 powers of ten at 400 °C.", "100 °C": {"r²SCAN": -11.4, "r²SCAN+rVV10": -11.4, "PBEsol": -10.8, "HSE06": -11.9, "DD-PBE0": -11.7, "r²SCAN's_slowest_and_fastest_cells": [-12.6, -10.3]}, "400 °C": {"r²SCAN": -0.6, "r²SCAN+rVV10": -0.6, "PBEsol": -0.2, "HSE06": -0.8, "DD-PBE0": -0.7, "r²SCAN's_slowest_and_fastest_cells": [-1.2, 0.1]}}, "by_cell": {"cell 1": {"search": "354 pulls and 16 bands met 201 sites and 26 converged saddles, in 13,616 force calls, of which the last 4,216 gained little or nothing.", "barrier_eV": {"r²SCAN": 1.73, "r²SCAN+rVV10": 1.71, "PBEsol": 1.74, "HSE06": 1.86, "DD-PBE0": 1.82}, "r²SCAN": {"lowest_site": {"film's_bonds_changed": "none", "neighbours_Å": "O 1.58, O 1.64, O 1.65, O 1.73", "guest's_Bader_charge_e": 1.76, "cell's_moment_μB": 0, "film's_strain_energy_eV": 2.43, "atoms_within_3.6_Å_of_the_guest_xyz": "O -1.18 1.01 0.30; O -0.59 -1.53 -0.04; O 1.01 0.63 -1.15; O 1.28 -0.47 1.07; Nb 0.12 -1.86 1.90; O 0.93 2.21 1.34; Nb 2.87 -0.49 -0.69; Nb 0.25 1.71 -2.45; Nb -0.81 2.87 0.90; O 1.84 -1.71 -1.87; O -3.04 -0.77 -0.21; O -1.12 -0.95 2.80; Nb -2.20 -2.29 -0.84; O -1.56 1.15 -2.65; Nb 2.37 1.21 2.11; O -0.38 3.23 -1.04; Nb -3.34 1.07 0.26; O 3.42 0.81 0.61"}, "highest_top": {"distance_from_the_lowest_site_Å": 5.7, "film's_bonds_changed_since_then": "none", "neighbours_Å": "O 1.52, O 1.58, O 1.99", "guest's_Bader_charge_e": 1.78, "cell's_moment_μB": 0, "film's_strain_energy_eV": 2.52, "atoms_within_3.6_Å_of_the_guest_xyz": "O 1.31 -0.76 0.11; O -1.19 0.65 -0.82; O -1.19 -1.50 0.52; O 0.42 2.21 0.61; Nb -2.44 -0.77 -0.63; O 2.24 0.77 1.89; O -2.09 1.60 1.50; O 1.35 -0.93 -2.59; Nb 2.28 -1.19 1.76; Nb -1.67 2.71 -0.14; O -1.89 -1.59 -2.32; O 0.69 -2.05 2.71; O 0.43 -2.96 -1.77; O 2.94 1.83 -0.44; Nb 2.28 -2.34 -1.36"}, "hops": [{"top_eV": 1.09, "top_is": "the highest point of a pull or a band, as no saddle converged", "neighbours_at_the_top_Å": "O 1.50, O 1.56, O 1.67, O 2.19", "next_site_eV": 0.03, "neighbours_there_Å": "O 1.59, O 1.64, O 1.66, O 1.73", "guest_moves_Å": 0.1, "film's_largest_move_Å": 0.8}, {"top_eV": 0.79, "neighbours_at_the_top_Å": "O 1.52, O 1.60, O 1.77, O 1.93", "next_site_eV": 0.19, "neighbours_there_Å": "O 1.54, O 1.59, O 1.66, O 1.67", "guest_moves_Å": 1.6, "film's_largest_move_Å": 0.6}, {"top_eV": 1.41, "top_is": "the highest point of a pull or a band, as no saddle converged", "neighbours_at_the_top_Å": "O 1.57, O 1.57, O 1.58", "next_site_eV": 0.73, "neighbours_there_Å": "O 1.57, O 1.65, O 1.66, O 1.75", "guest_moves_Å": 3.2, "film's_largest_move_Å": 0.9, "lesser_sites_passed": 2}, {"top_eV": 1.27, "top_is": "the highest point of a pull or a band, as no saddle converged", "neighbours_at_the_top_Å": "O 1.57, O 1.58, O 1.81", "next_site_eV": 0.78, "neighbours_there_Å": "O 1.57, O 1.58, O 1.61", "guest_moves_Å": 1.2, "film's_largest_move_Å": 0.6}, {"top_eV": 1.73, "neighbours_at_the_top_Å": "O 1.52, O 1.58, O 1.99", "next_site_eV": 0.46, "neighbours_there_Å": "O 1.56, O 1.58, O 1.59", "guest_moves_Å": 3.8, "film's_largest_move_Å": 0.7, "lesser_sites_passed": 4}, {"top_eV": 1.45, "neighbours_at_the_top_Å": "O 1.55, O 1.56, O 1.76, O 2.04", "next_site_eV": 0.41, "neighbours_there_Å": "O 1.56, O 1.62, O 1.67, O 1.70", "guest_moves_Å": 3.1, "film's_largest_move_Å": 1.1, "lesser_sites_passed": 8}], "film's_bonds_changed_at_the_end": {"broken": {"Nb–O": 1}, "made": {"Nb–O": 1}}, "lasting_change_in_the_film_eV": 0.0}}, "cell 2": {"search": "497 pulls and 12 bands met 221 sites and 32 converged saddles, in 14,365 force calls, of which the last 3,934 gained little or nothing.", "barrier_eV": {"r²SCAN": 1.9, "r²SCAN+rVV10": 1.91, "PBEsol": 1.77, "HSE06": 1.83, "DD-PBE0": 1.83}, "r²SCAN": {"lowest_site": {"film's_bonds_changed": {"broken": {"Nb–O": 5}, "made": {"Nb–O": 1}}, "neighbours_Å": "O 1.60, O 1.62, O 1.65, O 1.72", "guest's_Bader_charge_e": 1.77, "cell's_moment_μB": 0, "film's_strain_energy_eV": 1.77, "atoms_within_3.6_Å_of_the_guest_xyz": "O -0.01 1.05 -1.21; O -1.38 0.02 0.85; O -0.09 -1.55 -0.54; O 1.17 -0.01 1.27; O 2.31 -0.69 -1.00; Nb -1.12 -2.44 0.77; Nb 0.30 -0.06 3.08; O -0.65 2.97 0.72; Nb -0.13 0.31 -3.19; O -0.11 -2.22 2.34; Nb -0.34 3.00 -1.15; Nb 3.13 0.14 0.88; O 0.15 -1.45 -2.97; Nb 1.47 -2.44 -1.71; Nb -3.25 0.01 0.95; O -0.33 1.62 3.06"}, "highest_top": {"distance_from_the_lowest_site_Å": 1.8, "film's_bonds_changed_since_then": "none", "neighbours_Å": "O 1.55, O 1.56, O 1.60, O 2.04", "guest's_Bader_charge_e": 1.76, "cell's_moment_μB": 0, "film's_strain_energy_eV": 2.18, "atoms_within_3.6_Å_of_the_guest_xyz": "O 0.28 0.81 1.29; O -1.28 -0.39 -0.81; O 1.04 0.46 -1.12; O 0.34 -2.01 -0.06; Nb 0.19 -1.33 -2.10; Nb 2.12 1.48 0.79; Nb -2.48 -1.09 0.52; O -1.48 -1.01 2.12; O 2.61 -0.80 0.53; O -2.68 1.10 0.71; O -1.36 2.33 -1.65; Nb -0.85 1.05 2.93; O -1.17 -0.39 -3.31; Nb 2.19 -2.84 0.25"}, "hops": [{"top_eV": 1.9, "neighbours_at_the_top_Å": "O 1.55, O 1.56, O 1.60, O 2.04", "next_site_eV": 1.3, "neighbours_there_Å": "O 1.64, O 1.68, O 1.69, O 1.71", "guest_moves_Å": 3.5, "film's_largest_move_Å": 1.2, "lesser_sites_passed": 4}, {"top_eV": 1.83, "neighbours_at_the_top_Å": "O 1.59, O 1.65, O 1.65", "next_site_eV": 0.82, "neighbours_there_Å": "O 1.55, O 1.56, O 1.57", "guest_moves_Å": 2.7, "film's_largest_move_Å": 0.8, "lesser_sites_passed": 3}, {"top_eV": 1.69, "neighbours_at_the_top_Å": "O 1.55, O 1.60, O 1.64, O 2.05", "next_site_eV": 1.05, "neighbours_there_Å": "O 1.52, O 1.53, O 1.56", "guest_moves_Å": 2.6, "film's_largest_move_Å": 0.7, "lesser_sites_passed": 2}, {"top_eV": 1.78, "neighbours_at_the_top_Å": "O 1.56, O 1.57, O 1.77, O 1.94", "next_site_eV": 0.72, "neighbours_there_Å": "O 1.62, O 1.66, O 1.67, O 1.72", "guest_moves_Å": 3.3, "film's_largest_move_Å": 1.2, "lesser_sites_passed": 2}, {"top_eV": 1.81, "top_is": "the highest point of a pull or a band, as no saddle converged", "neighbours_at_the_top_Å": "O 1.55, O 1.56, O 1.74", "next_site_eV": 1.06, "neighbours_there_Å": "O 1.55, O 1.55, O 1.56", "guest_moves_Å": 2.7, "film's_largest_move_Å": 1.1, "lesser_sites_passed": 1}, {"top_eV": 1.83, "neighbours_at_the_top_Å": "O 1.60, O 1.61, O 1.72, O 2.04", "next_site_eV": 1.18, "neighbours_there_Å": "O 1.52, O 1.55, O 1.56", "guest_moves_Å": 3.1, "film's_largest_move_Å": 0.5, "lesser_sites_passed": 3}], "film's_bonds_changed_at_the_end": "none", "lasting_change_in_the_film_eV": 0.0}}}, "run_times": ["further relaxations at one charge, in r²SCAN at the searches' cutoff, in our DFT code, 2 runs (106 atoms): 83 to 91 s each on one H100.", "a stretch of the search for hops, in r²SCAN at the searches' cutoff, in our DFT code, 2 runs (106 atoms): 1,410 to 1,633 s each on one H100.", "bands that could complete a lower chain, in r²SCAN at the searches' cutoff, in our DFT code (106 atoms): 49 s on one H100.", "single points in r²SCAN, with the search for lower states, in our DFT code, 7 runs (105 to 106 atoms): 194 to 666 s each on 8 vCPUs (AMD EPYC 9755).", "single points in r²SCAN, then r²SCAN+rVV10, then PBEsol, with the search for lower states, in our DFT code, 5 runs (106 atoms): 146 to 249 s each on 8 vCPUs (AMD EPYC 9755).", "single points in HSE06, then DD-PBE0, with the search for lower states, in our DFT code, 5 runs (106 atoms): 15 to 32 s each on one H100.", "relaxations of the film with the guest taken out, in r²SCAN at the searches' cutoff, in our DFT code, 2 runs (105 atoms): 205 to 486 s each on 4 vCPUs (AMD EPYC 9755)."]}